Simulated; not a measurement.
{"formula": "Ba3Sn2Bi2", "space_group": "C2/m", "property": "plasma frequency and Fermi velocity", "method": {"name": "r²SCAN+rVV10", "program": "Our DFT code and BoltzTraP2 26.3.1", "known_error": "In our tests on 28 metals, its plasma frequencies missed the measured ones by 13% in the median and were mostly too high, most of all in the magnets Fe and FeSn, at 1.7 and 2.6 times the measured."}, "notes": ["BoltzTraP2 interpolated the bands from 216 irreducible k-points. The sums over the Fermi surface are at 300 K, without spin–orbit coupling. The plasma frequency is Drude's, unscreened. All electrons are taken to have one mean free path λ, which isn't calculated. Correlations that make electrons heavier are left out."], "structure": {"cell": {"a": 12.811, "b": 4.969, "c": 9.155, "beta": 109.5}, "sites": [["Ba", "2a", 0, 0, 0], ["Ba", "4i", 0.1772, 0, 0.6435], ["Sn", "4i", 0.3166, 0, 0.0556], ["Bi", "4i", 0.463, 0, 0.6471]], "relaxed_in": "r²SCAN+rVV10", "starting_structure": "a calculated one from the Alexandria database"}, "values": {"plasma_frequency_eV": 1.76, "rms_fermi_velocity_1e5_m_per_s": 4.11, "resistivity_times_mean_free_path_1e-16_ohm_m2": 68.0, "lowest_plasma_frequency_eV": 1.2, "highest_plasma_frequency_eV": 2.02, "resistivity_times_mean_free_path_along_best_axis_1e-16_ohm_m2": 52.9, "resistivity_times_mean_free_path_along_worst_axis_1e-16_ohm_m2": 126}, "ground_state": {"method": "r²SCAN+rVV10", "program": "our DFT code", "energy_above_hull_meV_per_atom": 117, "magnetic_order": "none"}, "repeats": [{"of": "a sum over the Fermi surface", "report": ["Fermi surface at 300 K, on the structure that our DFT code relaxed, by BoltzTraP2 on VASP's bands in r²SCAN+rVV10 without spin–orbit coupling.", "The plasma frequency is 2.02 eV along b, 1.94 at 2° from [101] and 1.20 at 20° from c, with a root mean square of 1.76. The root-mean-square velocity is 4.11 × 10⁵ m/s. On its own k-mesh and at 300 K, this sum has 0.28 states per eV and atom at the Fermi level.", "With one mean free path for all electrons, the resistivity times that path is 52.8 × 10⁻¹⁶ Ω m² along b, 57.5 along [101] and 126 at 21° from c, with a harmonic mean of 67.8.", "Each run chooses its own uniform k-mesh, which here has 800 points, so part of any difference from another run may be the mesh's."], "run_times": {"this_calculation": ["BoltzTraP2, band interpolation and Boltzmann transport, 2 runs (7 atoms, 4 bands): 2 s (86 irreducible k-points) and 2 s (216 irreducible k-points) on 4 vCPUs (Intel Xeon)."]}}], "notes_on_the_results": {"notes": ["The plasma frequency is 2.02 eV along b, 1.94 at 2° from [101] and 1.20 at 20° from c, with a root mean square of 1.76. On their own k-mesh, these sums have 0.28 states per eV and atom at the Fermi level.", "The resistivity times λ is 52.9 × 10⁻¹⁶ Ω m² along b, 57.6 along [101] and 126 at 21° from c, with a harmonic mean of 68.0."]}, "run_times": {"this_property": ["Our DFT code, r²SCAN+rVV10 single point with band energies, 3 runs (7 atoms, 192 k-points): from 14 s (bands at 216 k-points) to 15 s (bands at 320 k-points) on 16 vCPUs (Intel Xeon), summing to 44 s.", "BoltzTraP2, band interpolation and Boltzmann transport, 2 runs (7 atoms, 4 bands): 2 s (86 irreducible k-points) and 2 s (216 irreducible k-points) on 4 vCPUs (AMD EPYC).", "Together these used 12 vCPU-minutes."]}}